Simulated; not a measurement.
{"formula": "MnAl2(PO4)2(OH)2·8H2O", "space_group": "P-1", "property": "magnetic ground state among collinear orders", "method": {"name": "r²SCAN+U (U = 1.7 eV on Mn)", "program": "dft", "known_error": "On oxides and halides with a U in our tests, it told rightly whether a magnet has a net moment or is an antiferromagnet in 158 of 184, missed measured ordered moments by 0.3 μB on average, and gave an order to 10 of 11 that really have none. Its competing phases and elements may have used one too. Put on one zero, their energies agreed within 0.13 meV per atom in nine of ten, but about one magnetic run in fifty ended in another state."}, "notes": ["The moments are spins alone, and a site's is that within a sphere whose radius is about 0.4 of its atom's shortest bond.", "In our tests on oxides of divalent Mn or Ni, the gap in r²SCAN with a U was mostly too narrow, by up to 1.8 eV."], "caution": "Some of these results are doubtful; see the notes after them.", "values": {"magnetic_order": "ferromagnetic", "kind_of_order_is_decided_in_this_method": false, "net_moment_μB_per_formula_unit": 5.0, "magnetisation_T": 0.17, "site_moments_μB": {"Mn": 4.29}, "list_of_orders": [{"order": "spins opposed in none of the Mn–Mn pairs at 5.23 Å, all at 6.93 Å and all at 10.33 Å", "energy_meV_per_magnetic_atom": -0.1}, {"order": "spins opposed in none of the Mn–Mn pairs at 5.23 Å, all at 6.93 Å and none at 10.33 Å", "energy_meV_per_magnetic_atom": -0.1}, {"order": "parallel spins", "energy_meV_per_magnetic_atom": 0}, {"order": "spins opposed in all of the Mn–Mn pairs at 5.23 Å, none at 6.93 Å and none at 10.33 Å", "energy_meV_per_magnetic_atom": 0.0}]}, "structure": {"cell": {"a": 5.234, "b": 6.934, "c": 10.328, "alpha": 96.74, "beta": 101.66, "gamma": 110.38}, "sites": [["Mn", "1a", 0, 0, 0], ["Al", "1f", 0.5, 0, 0.5], ["Al", "1h", 0.5, 0.5, 0.5], ["H", "2i", 0.0855, 0.6537, 0.813], ["H", "2i", 0.09, 0.5769, 0.264], ["H", "2i", 0.1682, 0.6726, 0.5116], ["H", "2i", 0.1941, 0.4059, 0.9505], ["H", "2i", 0.3158, 0.4951, 0.72], ["H", "2i", 0.3055, 0.9306, 0.2064], ["H", "2i", 0.3247, 0.4239, 0.1029], ["H", "2i", 0.3901, 0.3022, 0.6712], ["H", "2i", 0.463, 0.0153, 0.8713], ["P", "2i", 0.0123, 0.9222, 0.6636], ["O", "2i", 0.0848, 0.51, 0.8026], ["O", "2i", 0.0937, 0.905, 0.8123], ["O", "2i", 0.129, 0.2988, 0.4274], ["O", "2i", 0.1872, 0.9579, 0.352], ["O", "2i", 0.2609, 0.331, 0.0155], ["O", "2i", 0.2856, 0.0439, 0.6244], ["O", "2i", 0.3317, 0.9225, 0.1147], ["O", "2i", 0.3559, 0.7095, 0.497], ["O", "2i", 0.4574, 0.4582, 0.682]], "relaxed_in": "r²SCAN+U (U = 1.7 eV on Mn)", "starting_structure": "a calculated one from the Materials Project"}, "ground_state": {"method": "r²SCAN+U", "program": "dft", "energy_above_hull_meV_per_atom": 1}, "notes_on_the_results": {"notes": ["By their coarse meshes of k-points, the list's energies can be several meV off.", "The lowest orders that were compared lie within 1 meV per magnetic atom of each other, so in this method the crystal would order only below about 10 K, if at all, unless other pairs of spins couple more strongly.", "The magnetic order is undecided, since the lowest states are too close to rank with confidence. One of them has opposed spins and no net moment, and the values are for another.", "No state is clearly lower than this one, of those found from eight collinear starts. The list's distances and energies, per Mn, are from rougher runs with fewer k-points, on the structure relaxed from parallel spins. With the full k-points, and relaxed only where that promised a gain, the best other state lies 0.1 meV per Mn lower. That is so slight that parallel spins are shown by convention. The gap depends on the order: in r²SCAN+U and on the same k-points, another state, with opposed spins and no net moment, has a gap that is 0.07 eV wider. The list leaves out further states, from 0.0 up."]}}